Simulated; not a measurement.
{"step": "H in the N vacancy → the vacancy + H on a nearby anion, in a cell of charge +2", "site": "a vacancy of N", "place": "3.4 Å into the amorphous Si₃N₄ from interface 1, the Ga face, (0001), of GaN under Si₃N₄", "stack": "Si₃N₄ on the polar faces of GaN", "series": ["the reactions of one N vacancy (at N262, a vacancy of N) in a stack of Si₃N₄ on the polar faces of GaN, by the reagent", "the step H in the N vacancy → the vacancy + H on a nearby anion, in a cell of charge +2, at the N vacancy of amorphous Si₃N₄ in a stack of Si₃N₄ on the polar faces of GaN, by its depth at interface 1, the Ga face, (0001), of GaN under Si₃N₄", "H in the N vacancy → the vacancy + H on a nearby anion, in a cell of charge +2, at the vacancy that N262 leaves in a stack of Si₃N₄ on the polar faces of Al₀.₂₅Ga₀.₇₅N, and in stacks of the same bonding, by the channel's share of Al"], "model": "The clean cell has 292 atoms and is 11.5 × 11.5 Å in the plane. It repeats 12 Å of GaN and 11 Å of amorphous Si₃N₄, with no vacuum. In the plane the GaN has r²SCAN's lattice constant (a = 3.184 Å). The film is one small network of about 3.0 g/cm³, which stands in for the glass. 10% of its atoms are H, which its band edges and permittivity leave out. Interface 1 has 13 Ga–N bonds to the film. Interface 2 has seven N–Si bonds to the film, with three threefold N atoms left unbonded to it. Both faces' bonding was chosen by counting electrons, to fill every bond and to offset the crystal's polarisation. In r²SCAN the highest filled level, which lies mostly on N in the film, is 0.4 eV over the channel's valence edge. The cell has one twofold N atom, five fourfold N atoms and one fivefold Si atom. The cell is one of 48 networks that were annealed by switching bonds under a model of springs, with 21 H atoms on chosen sorts of site. The learned potential PET-MAD relaxed the lowest, and r²SCAN chose among eight for a low energy, a clean gap, a small field in the channel and a usual density. The cell was aged until 47 anneals and pushes with PET-MAD proposed nothing that r²SCAN put 0.01 eV lower. r²SCAN then relaxed its atoms and its period. A real interface has many local structures, and this is only one.", "method": "Plane-wave PAW DFT in our DFT code, with waves that fade out about a cutoff of 510 eV and end at 561, the one k-point (¼, ¼, ¼) and 0.01 eV of Gaussian smearing. A model of springs sketched routes for this step, with its possible partners and the sides from which they meet. A learned potential followed those, and proposed 4 routes. The meta-GGA r²SCAN took a single point at each one's top, and relaxed the ends of the lowest 3, with all atoms free in a fixed lattice. It ran a climbing-image nudged elastic band of five inner images on 1 of them. The screened hybrid HSE06 then relaxed that route's ends and band again. The values in the double range-separated hybrid HISS are single points on HSE06's structures. A charge's periodic images are removed by this study's own solution of Komsa and Pasquarello's model for layered dielectrics. A band edge is the bulk's in the same functional, lined up by the potential in its layer. Every functional's start, top and end were solved with a search for lower electronic states. This is one step at one site of one model, and another mechanism can be lower. The energies have no vibrations, tunnelling or temperature.", "known_errors": "Against 10 measured activation energies of H₂'s reaction with dangling bonds and of the H's loss, with zero-point terms, HSE06 was 0.35 eV off on average (16% of their size). That missed our marks, but beat predicting no change between like cases. The others' mean misses were: HISS 0.36 eV (17%), r²SCAN 0.39 eV (18%). At the Si and Ge of a channel, its barriers counted from H₂ in the gas were on average 0.33 eV too low (21%), and its energies to free an H atom 0.48 eV too high (18%). Some of the measured barriers count from H₂ dissolved in the oxide, which could move that first error by 0.1 eV (6%) either way. Those are all in Si, SiGe, SiC or SiO₂, and no other material's, passivant's or step's energy was checked. In 162 cases drawn at random, a wider search from another seed found a top over 0.1 eV lower in r²SCAN for 11, by up to 1.05 eV (65% of its barrier). In 124 cases, VASP's r²SCAN barrier on the same structures differed by 0.01 eV on average (0.9%).", "notes": ["In r²SCAN another route's start, with the reactants placed otherwise, lies 0.13 eV under this one's, so the barrier from there is that much higher."], "conventions": "The reaction energy is the end's less the start's. Each is this route's own local minimum, with the reactants or the products side by side, and their lowest form can lie well under it. Atoms keep their numbers in the clean stack, but for added ones and the site's own H, which follow those, and z runs across the layers. Each near atom is given in one periodic image, so a bond may cross the cell's edge. An IAO charge is an atom's charge in our DFT code's intrinsic atomic orbitals. This thin cell's gap is wider than the bulk's, so it can hold a carrier on atoms that it would leave in a thick layer.", "bonds_in_HSE06": {"broken": ["Si202–H293", "Si225–H293"], "formed": ["Si202–Si225", "N253–H293"]}, "barrier_eV": {"HSE06": 1.53, "HISS": 1.8, "r²SCAN": 1.5}, "reverse_barrier_eV": {"HSE06": 1.91, "HISS": 2.1, "r²SCAN": 1.78}, "reaction_energy_eV": {"HSE06": -0.38, "HISS": -0.31, "r²SCAN": -0.29}, "agreement_of_the_functionals": {"spread_of_the_barrier": "0.30 eV, or 20% of HSE06's barrier", "all_give_the_reaction_energy_one_sign": true}, "paths": {"HSE06": {"distance_along_it_angstrom": [0.0, 0.37, 0.88, 1.29, 1.88, 2.5, 3.02], "uncorrected_energy_eV": [0.0, 0.15, 0.89, 1.54, 0.37, -0.25, -0.4], "lengths_angstrom": {"Si198–H293": [2.93, 2.8, 2.53, 2.31, 2.18, 2.3, 2.39], "Si202–Si225": [3.18, 3.17, 3.08, 2.96, 2.75, 2.67, 2.63], "Si202–H293": [1.7, 1.96, 2.31, 2.52, 2.89, 3.31, 3.69], "Si225–H293": [1.74, 1.63, 1.68, 1.9, 2.33, 2.77, 3.1], "N253–H293": [2.86, 2.58, 2.04, 1.54, 1.04, 1.02, 1.02]}}, "r²SCAN": {"distance_along_it_angstrom": [0.0, 0.4, 0.87, 1.29, 1.83, 2.48, 3.0], "uncorrected_energy_eV": [0.0, 0.19, 0.9, 1.5, 0.51, -0.16, -0.31], "lengths_angstrom": {"Si198–H293": [2.92, 2.78, 2.53, 2.31, 2.18, 2.31, 2.39], "Si202–Si225": [3.17, 3.15, 3.06, 2.94, 2.76, 2.66, 2.63], "Si202–H293": [1.71, 1.98, 2.31, 2.54, 2.87, 3.31, 3.69], "Si225–H293": [1.72, 1.63, 1.68, 1.89, 2.29, 2.77, 3.11], "N253–H293": [2.85, 2.54, 2.04, 1.54, 1.05, 1.02, 1.02]}}}, "hydrogen's_vibrations_in_r²SCAN": {"moving_atoms_with_all_others_held": ["H293"], "harmonic_modes_per_cm": {"start": [799, 1111, 1305], "top": ["1279i", 938, 1143], "end": [819, 1086, 3284]}, "zero_point_energy_to_add_eV": {"barrier": {"H": -0.07, "D": -0.05}, "reverse_barrier": {"H": -0.193, "D": -0.136}, "reaction_energy": {"H": 0.122, "D": 0.087}}}, "rates": {"about": "Estimates as (kT/h) exp(−barrier/kT), with any zero-point term above, and with no entropy or tunnelling. They are for atoms that already lie as at that end, so the supply of a reactant isn't in them. A barrier under 0.15 eV has none, nor has a path with no top between its ends, or an end that is held or that lies over a dip. The isotope ratio is from the harmonic partition functions of the modes above. An error of 0.1 eV is a factor of 18 at 125 °C, and of 6 at 400 °C.", "forward at 125 °C": {"log10_per_second": {"HSE06": -5.6, "HISS": -9.0, "r²SCAN": -5.2}, "spread_in_decades": 3.8, "rate_over_that_with_D_for_every_moving_H": 1.9}, "forward at 400 °C": {"log10_per_second": {"HSE06": 2.2, "HISS": 0.2, "r²SCAN": 2.4}, "spread_in_decades": 2.2, "rate_over_that_with_D_for_every_moving_H": 1.6}, "reverse at 125 °C": {"log10_per_second": {"HSE06": -8.8, "HISS": -11.2, "r²SCAN": -7.2}, "spread_in_decades": 4.0, "rate_over_that_with_D_for_every_moving_H": 5.3}, "reverse at 400 °C": {"log10_per_second": {"HSE06": 0.3, "HISS": -1.1, "r²SCAN": 1.3}, "spread_in_decades": 2.4, "rate_over_that_with_D_for_every_moving_H": 2.7}}, "electrons_in_HSE06": {"gap of GaN, eV": 3.21, "start": {"iao_charges": {"H293": -0.2, "Si202": 1.42, "Si225": 1.45, "Si198": 1.47, "N253": -1.08}, "localised orbitals over the valence edge of GaN": [{"eV": 2.82, "spin": "both", "filling": 0.0, "largest_shares": {"H293": 0.23, "Si225": 0.2, "Si202": 0.18, "N275": 0.06}}]}, "top": {"iao_charges": {"H293": 0.11, "Si202": 1.28, "Si225": 1.17, "Si198": 1.47, "N253": -1.01}, "localised orbitals over the valence edge of GaN": [{"eV": 2.83, "spin": "both", "filling": 0.0, "largest_shares": {"Si202": 0.33, "H293": 0.17, "Si225": 0.08, "N247": 0.06}}]}, "end": {"iao_charges": {"H293": 0.32, "Si202": 1.11, "Si225": 1.09, "Si198": 1.48, "N253": -0.92}, "localised orbitals over the valence edge of GaN": [{"eV": 4.22, "spin": "both", "filling": 0.0, "largest_shares": {"Si225": 0.18, "Si202": 0.18, "N275": 0.04, "N284": 0.03}}]}}, "ends_in_HSE06": {"start": [{"atom": "H293", "bonds_angstrom": {"Si202": 1.703, "Si225": 1.737}, "bond_angles_degrees": [135.1]}, {"atom": "Si202", "bonds_angstrom": {"N289": 1.681, "N247": 1.687, "N284": 1.701, "H293": 1.703}, "bond_angles_degrees": [100.1, 106.6, 106.9, 113.1, 114.7, 115.4]}, {"atom": "Si225", "bonds_angstrom": {"N287": 1.671, "N255": 1.694, "N275": 1.712, "H293": 1.737}, "bond_angles_degrees": [104.7, 105.5, 105.9, 105.9, 109.3, 124.0]}, {"atom": "Si198", "bonds_angstrom": {"N243": 1.679, "N253": 1.696, "N238": 1.706, "N133": 2.013}, "bond_angles_degrees": [96.8, 98.2, 99.2, 113.9, 117.5, 122.7]}, {"atom": "N253", "bonds_angstrom": {"Si198": 1.696, "Si211": 1.726, "Ga149": 1.956}, "bond_angles_degrees": [90.0, 107.0, 126.5]}], "end": [{"atom": "H293", "bonds_angstrom": {"N253": 1.021}}, {"atom": "Si202", "bonds_angstrom": {"N247": 1.725, "N289": 1.748, "N284": 1.76, "Si225": 2.632}, "bond_angles_degrees": [86.1, 98.8, 100.7, 108.7, 126.5, 129.5]}, {"atom": "Si225", "bonds_angstrom": {"N287": 1.706, "N255": 1.752, "N275": 1.813, "Si202": 2.632}, "bond_angles_degrees": [98.1, 100.5, 100.7, 102.0, 110.9, 138.1]}, {"atom": "Si198", "bonds_angstrom": {"N243": 1.658, "N238": 1.682, "N253": 1.788, "N133": 1.908}, "bond_angles_degrees": [98.7, 99.6, 100.4, 114.0, 118.2, 119.7]}, {"atom": "N253", "bonds_angstrom": {"H293": 1.021, "Si198": 1.788, "Si211": 1.822, "Ga149": 2.062}, "bond_angles_degrees": [87.2, 107.7, 109.3, 109.6, 113.8, 125.8]}]}, "near_atoms_in_HSE06_angstrom": {"start": {"H293": [-0.65, -0.02, 0.93], "N253": [0.71, -0.37, -1.57], "Si225": [0.74, -0.51, 1.85], "Si198": [-0.88, -0.89, -1.87], "N275": [1.84, -1.33, 0.83], "Si202": [-2.22, 0.52, 1.3], "Si211": [2.0, -1.32, -0.93], "N238": [-2.24, 0.1, -1.61], "H156": [0.11, 2.81, -0.7], "N242": [1.48, 2.49, 0.53], "N255": [1.14, 0.82, 2.81], "H170": [-0.19, -3.03, 1.13], "N287": [0.15, -1.67, 2.91], "N243": [-1.19, -2.53, -1.72], "N289": [-2.59, 2.05, 0.73], "N284": [-3.44, -0.53, 0.73], "Ga149": [1.02, -0.2, -3.49], "N247": [-2.1, 0.64, 2.98], "N151": [1.56, -2.95, -1.61], "Si208": [-0.06, -3.62, -1.15], "Si200": [-3.71, -0.58, -0.99], "N133": [-0.87, -0.78, -3.88], "N276": [3.62, -1.0, -1.44], "Ga147": [-2.32, 0.53, -3.53], "N135": [1.36, 1.62, -3.87], "Ga146": [-1.38, -2.73, -3.63]}, "top, those over 0.1 Å from the start": {"H293": [0.0, 0.0, 0.0], "N253": [0.6, -0.37, -1.37], "Si225": [0.62, -0.47, 1.74], "Si202": [-2.13, 0.5, 1.25]}, "end, those over 0.1 Å from the start": {"H293": [0.76, 0.59, -1.15], "Si225": [0.44, -0.46, 1.75], "Si202": [-2.0, 0.44, 1.3], "Si211": [2.06, -1.37, -0.86]}}, "run_times": ["r²SCAN relaxation in our DFT code (292 atoms): 60 s on 16 vCPUs (AMD EPYC).", "r²SCAN single point with a search for lower states in our DFT code, 4 runs (292 atoms): 124 to 238 s each on 16 vCPUs (AMD EPYC).", "sketches of the reaction's routes from a model of springs: 5 s on 2 vCPUs (AMD EPYC).", "searches for saddles and their ends with a learned potential, and not DFT (292 atoms): 30 s on one shared H100.", "r²SCAN single point in our DFT code, 4 runs (292 atoms): 49 to 125 s each on 16 vCPUs (AMD EPYC, AMD EPYC 9755, Intel Xeon, Intel Xeon 6975P-C).", "r²SCAN relaxation of a reaction's end in our DFT code, 6 runs (292 atoms): 89 to 476 s each on 16 vCPUs (AMD EPYC, AMD EPYC 9755, Intel Xeon).", "r²SCAN elastic band in our DFT code (292 atoms): 1,120 s on 16 vCPUs (Intel Xeon).", "HSE06 relaxation in our DFT code (292 atoms): 520 s on 16 vCPUs (AMD EPYC).", "HSE06 single point with a search for lower states in our DFT code (292 atoms): 599 s on 32 vCPUs (AMD EPYC).", "HSE06 relaxation of a reaction's end in our DFT code, 2 runs (292 atoms): 449 to 466 s each on 16 vCPUs (Intel Xeon).", "HSE06 elastic band in our DFT code (292 atoms): 4,441 s on 32 vCPUs (AMD EPYC 9755).", "HSE06 single point with a search for lower states in our DFT code, 3 runs (292 atoms): 38 to 44 s each on one H100.", "HISS single point with a search for lower states in our DFT code, 3 runs (292 atoms): 54 to 64 s each on one H100.", "HISS single point with a search for lower states in our DFT code (292 atoms): 620 s on 32 vCPUs (AMD EPYC).", "r²SCAN displacements of hydrogen in our DFT code, 3 runs (292 atoms): 253 to 587 s each on 16 vCPUs (AMD EPYC, Intel Xeon)."]}